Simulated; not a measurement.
{"formula": "CsAgHfTe3", "space_group": "P2_1/m", "property": "point defect", "of": {"defect": "Ba on Cs's site"}, "method": {"name": "r²SCAN+rVV10 supercell at one k-point, searched from several starting structures in PBEsol, corrected for its size, and set against HSE06's band edges", "program": "VASP 6.6.1, with our DFT code for the band edges and the permittivity, and pydefect 0.10.1 for the correction"}, "notes": ["Only the nearest neighbours are listed, so longer bonds may be left out.", "The remaining notes are on the crystal's structure and ground state.", "r²SCAN+rVV10 puts Cu's and Ag's filled d levels too high, so such a compound's gap is typically 0.6 to 1.1 eV too narrow, and can close.", "With spin–orbit coupling a gap in r²SCAN+rVV10 is usually too narrow, so it needn't be nearer the real one than the gap without."], "caution": "Some of these results are doubtful; see the notes after them.", "structure": {"cell": {"a": 9.495, "b": 4.231, "c": 10.968, "beta": 113.51}, "sites": [["Cs", "2e", 0.2496, 0.25, 0.2774], ["Ag", "2e", 0.0723, 0.25, 0.6004], ["Hf", "2e", 0.6935, 0.25, 0.1632], ["Te", "2e", 0.1119, 0.25, 0.8663], ["Te", "2e", 0.5338, 0.25, 0.8705], ["Te", "2e", 0.7472, 0.25, 0.4348]], "relaxed_in": "r²SCAN+rVV10", "starting_structure": "a calculated one, made by putting other elements into a structure from the Materials Project or the Crystallography Open Database and relaxing it with the learned potential PET-OMat"}, "values": {"host_band_gap_eV": 0.77, "stable_charges": [1, 0], "transition_levels": [{"charges": "+1/0", "above_valence_band_eV": 0.73, "below_conduction_band_eV": 0.05, "kind": "shallow donor"}], "formation_energy_with_fermi_level_at_valence_band_top_eV": {"+1": 0.45, "0": 1.18}, "formation_energy_with_fermi_level_in_mid_gap_eV": 0.84, "growth_for_these_energies": {"favours_the_defect": "most", "chemical_potentials_from_elements_at_0_K_eV": {"Ba": -3.37, "Cs": -1.78}, "in_equilibrium_with": ["elemental Ag", "solid BaHfTe₃ from our own calculations"]}}, "ground_state": {"method": "r²SCAN+rVV10", "program": "our DFT code", "energy_above_hull_meV_per_atom": 0, "magnetic_order": "none"}, "notes_on_the_results": {"notes": ["Charges from +1 to −1 were calculated, in a supercell of 48 atoms whose images lie 11.3 Å apart. There, at one mean-value k-point, away from Γ, VASP relaxed ten defect structures with PBEsol, and then, with r²SCAN+rVV10, the best at each charge that the defect held. A relaxation stops, often at its first step in the second functional, once it is predicted to gain under 4 meV more in the first or 8 meV in the second, and that gain is counted. One that runs out of steps may have up to 50 meV left. The size correction (after Kumagai and Oba) uses a static permittivity of 8 to 24 by axis, from our DFT code's perturbation theory with r²SCAN. That functional gives this crystal a direct gap of only 0.49 eV, so the permittivity is a rough one, from a coarse k-mesh that avoids the points of high symmetry.", "Aligned by the mean electrostatic potential, HSE06's valence-band top lies 0.19 eV below r²SCAN+rVV10's, and its conduction-band bottom 0.15 eV above r²SCAN+rVV10's, whose gap is 0.43 eV with the supercell's settings. These values leave out spin–orbit coupling, which narrows the ground state's gap by 0.13 eV. Unless it is said below, a deep level stays put while those edges move, so its depth changes by that edge's shift.", "The level (+1/0) is shallow: no deeper state of its electron was found by a search that began in PBEsol, and a hydrogen-like model with a calculated band mass of 0.61 free-electron masses binds it by roughly 0.046 eV.", "At a charge of +1, it has 8 Te at 3.62 to 4.43 Å, 3 Ag at 4.16 to 4.31 Å and 2 Cs at 4.42 Å, where Cs had 8 Te at 3.74 to 4.34 Å, 2 Cs at 4.23 Å and 3 Ag at 4.35 to 4.49 Å.", "At a charge of −1 the extra electrons spread widely from each of the search's usual starting structures that settled in PBEsol, whose conduction band lies too low. A DX centre isn't ruled out."], "on_the_method": {"known_error": "Twenty donors' levels were 0.15 eV from measured ones on average, but the seven deeper than 0.1 eV were 0.4 off and the worst 1.4; formation energies were 0.5 eV off for Schottky and Frenkel pairs, nearly all in halides, and a like calculation of neutral oxygen vacancies was 0.8 eV off."}}, "run_times": {"this_property": ["Our DFT code, r²SCAN single point (12 atoms, 24 k-points): 13 s on 4 vCPUs (Intel Xeon).", "Our DFT code, r²SCAN single point (12 atoms, 120 k-points): 12 s on 16 vCPUs (Intel Xeon).", "Our DFT code, r²SCAN single point with band energies (12 atoms, 60 k-points, bands at 118 k-points): 37 s on 16 vCPUs (Intel Xeon).", "Our DFT code, r²SCAN single point with band energies, 2 runs (12 atoms): 26 s (48 k-points, bands at 4 k-points) and 41 s (60 k-points, bands at 21 k-points) on 4 vCPUs (Intel Xeon).", "Our DFT code, HSE06 single point, 2 runs (12 atoms, 48 k-points): 2.1 to 2.3 min each on 32 vCPUs (Intel Xeon).", "Our DFT code, r²SCAN DFPT permittivity and Born charges with their ground state (12 atoms, 30 k-points): 3.0 min on 16 vCPUs (AMD EPYC).", "Our DFT code, r²SCAN DFPT Γ-point phonons with their ground state (12 atoms, 30 k-points): 29 min on 16 vCPUs (Intel Xeon).", "pydefect, finite-size charge corrections, 9 runs: 2 to 3 s each on 4 vCPUs (Intel Xeon), summing to 19 s.", "Its runs, timed or not, include those on the perfect crystal, and any on an element, but not those behind its hull of competing phases."]}}